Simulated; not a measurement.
{"formula": "CsTl2SeF", "space_group": "P2_1/m", "property": "band gap", "method": {"name": "HSE06, without phonons or spin–orbit coupling, but for the values that name the coupling", "program": "dft", "known_error": "In our tests on 150 semiconductors to which it gave 1 to 4 eV, HSE06 missed the measured gap by 0.3 eV on average, and was up to about 1 eV too narrow in ionic ones."}, "notes": ["HSE06's band edges were sought on its k-mesh, at points where the ground state's bands lie at or near their edges, and where its own levels pointed to a narrower gap. So a place that symmetry doesn't fix is usually taken from those bands, and is only rough.", "The change that spin–orbit coupling makes to the gap is from HSE06 made self-consistent with it.", "In our tests on five halides of Tl or Pb, HSE06's gap with the coupling was 0.4 to 1.0 eV narrower than the measured one.", "Coordinates of k are in the reciprocal axes of the conventional cell."], "caution": "The crystal's structure or ground state is in some doubt; see the notes after the results.", "values": {"band_gap_eV": 1.47, "gap_type": "direct", "valence_top_at": "near k = (0.17, 0, −0.31)", "conduction_bottom_at": "near k = (0.17, 0, −0.31)", "least_direct_gap_eV": 1.47, "band_gap_with_spin_orbit_eV": 1.33, "least_direct_gap_with_spin_orbit_eV": 1.33}, "structure": {"cell": {"a": 7.686, "b": 4.499, "c": 9.057, "beta": 98.39}, "sites": [["Cs", "2e", 0.2327, 0.25, 0.4622], ["Tl", "2e", 0.1219, 0.25, 0.8909], ["Tl", "2e", 0.6261, 0.25, 0.8628], ["Se", "2e", 0.6388, 0.25, 0.2011], ["F", "2e", 0.9659, 0.25, 0.6488]], "relaxed_in": "r²SCAN+rVV10", "starting_structure": "a calculated one from the Alexandria database"}, "ground_state": {"method": "r²SCAN+rVV10", "program": "dft", "energy_above_hull_meV_per_atom": 55, "band_gap_eV": 1.27, "band_gap_with_spin_orbit_eV": 1.13, "magnetic_order": "none"}, "notes_on_the_results": {"notes": ["The remaining notes are on the crystal's structure and ground state.", "The crystal's strongest bonds, judged by their lengths, formed layers before its relaxation, and now form a three-dimensional network."]}, "run_times": {"this_property": ["HSE06 single point with band energies, 2 runs (10 atoms): 15 s (48 k-points, bands at 8 k-points) and 18 s (18 k-points, bands at 2 k-points) on 16 vCPUs.", "HSE06+SOC single point with band energies (10 atoms, 18 k-points, bands at 2 k-points): 42 s on 16 vCPUs (AMD EPYC).", "Together these used 20 vCPU-minutes."]}}